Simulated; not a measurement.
{"formula": "Ba2CrNbS6", "space_group": "C2/m", "property": "barrier to an ion's migration", "of": {"ion": "S", "charge": -2, "mechanism": "vacancy", "path": "the easiest"}, "method": {"name": "r²SCAN in a supercell, on paths from nudged elastic bands in the learned potential PET-OMat", "program": "The DFT code, with UPET 0.3.1 and ASE 3.30 for the paths", "known_error": "For doubly charged ions in magnets we have compared only two barriers with measurements, and r²SCAN+U was within the measured range for Co in CoO, and 0.4 eV above it for Ni in NiO, where half of that came from a saddle that ended in a higher electronic state."}, "notes": ["The barrier is the least energy, above the lowest form of one isolated vacancy, at which the hops that were found join into an endless path. The energy to make the vacancy, its binding to other defects, and zero-point motion are left out.", "The supercell has 120 atoms and repeats every 11.8 Å, with the crystal's lattice held. The vacancy is made by removing S²⁻, against a uniform background charge, so no polaron goes with it.", "The potential's own figures come from structures that the learned potential PET-OMat relaxed and DFT didn't. The potential was trained on PBE, and has no notion of charge.", "PET-OMat takes no spins as input, and learned mostly from parallel ones.", "An element's sites are numbered in the order in which the structure lists them.", "The search follows a limited number of forms and hops, and can miss a lower path.", "Fixed settings of the search for hops, unless a run says otherwise: BFGS relaxes the defect's forms to 0.015 eV/Å or for 150 steps, whichever comes first. Each hop is first relaxed halfway along, in up to 5 of the roomiest ways past the atoms in between. Only hops that may bear on a barrier, and a few more, get a band, by one of those ways. Another way gets one only if its middle lies below that band's top, so a lower way can be missed. A band starts with 5 to 9 images between its ends, and has springs of 1 eV/Å² and the improved tangent. FIRE moves it to 0.3 eV/Å or for 25 steps, and then, with its top image climbing and looser limits for the others, to 0.04 eV/Å or for 80 steps. A band that passes a resting place is split there. A top image that hasn't settled is then moved on its own, by BFGS. A hop is given up if its ends relax to other places, if over 0.12 eV/Å is left on its top image, or if an atom jumps over 2.2 Å between images. In a larger cell BFGS relaxes each form and saddle to 0.01 eV/Å or for 110 steps, with a saddle kept from moving along its unstable mode, or along its band if none is found. It counts as lost there if its fastest atom's distance to one of its 4 nearest neighbours changes by over 0.3 Å. Any band still running 120 minutes into the search is stopped, and so is any relaxation at 180 minutes.", "Fixed settings of the denser bands in PET-OMat: up to 12 hops that still have no saddle, and may decide the easiest path or the barrier that was asked for, get such bands from two starts, and keep the lower. Those have 7 to 35 images between their ends, whatever number the run has set, and springs of 5 eV/Å². FIRE moves them whole for up to 250 steps, and only then do their top images climb, by BFGS. They are given up 220 minutes into the search, and in this potential the search's other two limits on time are 180 minutes longer than usual.", "Fixed settings of DFT's correction of a hop: it takes up to 10 quasi-Newton steps, which start from the potential's force constants and move no atom over 0.2 Å. They end once the next is predicted to change the energy by under 0.02 eV, or 0.06 after the last that is allowed, and that change is added. A saddle whose first forces reach 0.15 eV/Å (rms) is also tested by a step off it, if any step is left.", "The remaining notes are on the crystal's structure and ground state.", "r²SCAN can choose the wrong magnetic order, or give one to a crystal that really has none."], "caution": "Some of these results are doubtful; see the notes after them.", "values": {"barrier_eV": 0.7, "path_crosses_the_crystal": "along b", "hops_calculated_in_DFT": [{"between": "S3 and S1", "length_Å": 3.45, "saddle_above_the_lowest_form_eV": 0.43}, {"between": "S3 and S3", "length_Å": 3.43, "direction": "along b", "saddle_above_the_lowest_form_eV": 0.52}, {"between": "S3 and S1", "length_Å": 3.46, "saddle_above_the_lowest_form_eV": 0.52}, {"between": "S3 and S3", "length_Å": 3.39, "direction": "along b", "saddle_above_the_lowest_form_eV": 0.7}, {"between": "S4 and S4", "length_Å": 3.61, "direction": "in the ac plane", "saddle_above_the_lowest_form_eV": 0.76}, {"between": "S3 and S1", "length_Å": 3.43, "saddle_above_the_lowest_form_eV": 0.79}, {"between": "S1 and S4", "length_Å": 3.43, "saddle_above_the_lowest_form_eV": 0.89}], "energy_above_the_lowest_form_eV": {"S3": 0.0, "S1": 0.01, "S4": 0.24, "S2": 0.38}, "neighbours_of_the_moving_ion": {"at_the_limiting_saddle": "1 Cr at 2.19 Å and 2 Ba at 2.98 to 3.03 Å", "nearest_other_atom_there": "S at 3.18 Å", "nearest_Cr_there_had_they_not_moved": "2.08 Å", "nearest_Cr_when_it_is_on_its_lattice_site": "1 at 2.42 Å"}, "by_the_learned_potential_alone": {"barrier_without_size_correction_eV": 0.5, "energies_along_the_limiting_hop_without_size_correction_eV": [0.0, 0.14, 0.4, 0.5, 0.39, 0.14, 0.01], "limiting_hop_bows_by_Å": 0.1}}, "structure": {"cell": {"a": 11.84, "b": 6.819, "c": 12.382, "beta": 112.58}, "sites": [["Ba", "4i", 0.1276, 0, 0.3667], ["Ba", "4i", 0.2868, 0, 0.8772], ["Cr", "4i", 0.4266, 0, 0.2432], ["Nb", "2a", 0, 0, 0], ["Nb", "2d", 0, 0.5, 0.5], ["S", "4i", 0.222, 0, 0.1001], ["S", "4i", 0.3671, 0, 0.6106], ["S", "8j", 0.0147, 0.2516, 0.8652], ["S", "8j", 0.1226, 0.257, 0.6425]], "relaxed_in": "r²SCAN", "starting_structure": "a calculated one from the Alexandria database"}, "ground_state": {"method": "r²SCAN", "program": "dft", "energy_above_hull_meV_per_atom": 24, "magnetic_order": "antiferromagnetic"}, "notes_on_the_results": {"notes": ["As the potential relaxes it in this supercell, without DFT, the vacancy is lowest at S3. It is 0.04 eV higher at S1, 0.22 eV higher at S4 and 0.28 eV higher at S2.", "The barrier isn't corrected for the strain between the defect and its periodic copies, which is often worth 0.1 eV. The potential's correction, from a cell of 240 atoms (18.7 Å), wasn't applied, since its energies shift there against each other by up to 0.14 eV, which for an anion's vacancy may come from a change of its charge in the potential, and not from strain.", "The supercell's net moment is 0.0 μB with the vacancy at rest, and 0.0 at the saddle. Each was started from one pattern of spins, and other states of the spins or orbitals, which weren't searched, could shift the barrier.", "On the potential's vacancy and saddle, r²SCAN found forces of 0.11 eV/Å (rms). Relaxing them in r²SCAN moved atoms by up to 0.10 Å. That took 2 steps for the vacancy and 2 steps for the saddle.", "Of 27 candidate hops, the potential has a finished band for 12. With no correction for the cell's size, it has the limiting hop's top at 0.50 eV. The lowest hops that this calculation left to the potential are one from S4 to S4, of 3.31 Å along b, with its top at 0.44 eV; one from S4 to S2, of 3.34 Å, at 0.50 eV; one from S4 to S2, of 3.59 Å along ⟨011⟩, at 0.64 eV. Those with no finished band include one from S3 to S3, of 3.49 Å in the ac plane, whose roughly relaxed middle lies at 0.53 eV.", "By the potential alone, on structures that it relaxed and with its size corrections, joining hops into one network in the ab plane takes 0.05 eV more than its own easiest path.", "Joining hops into one network in all three directions takes 0.89 eV, by a calculation that rests partly on structures which only the potential relaxed.", "In the supercell the potential has 0.50 eV for the saddle that limits its own easiest path, and on the same structures, with no atom moved, a second potential, MACE-MPA-0, has 0.38 eV.", "The remaining notes are on the crystal's structure and ground state.", "The crystal's relaxation began in space group R-3m with 20 atoms in the primitive cell, and didn't keep that symmetry.", "Without a U, the gap in r²SCAN of a compound with moments on an open d shell can be several times too narrow."]}, "run_times": {"this_property": ["The learned potential PET-OMat, relaxations and nudged elastic bands for a vacancy's hops, then single points of the smaller cell in MACE-MPA-0 (119 atoms, at least 12 paths, minima and saddles relaxed again with 239 atoms): 8.2 min on 16 vCPUs (AMD EPYC).", "The learned potential PET-OMat, finite-difference Hessian to precondition DFT's steps, 11 runs (119 atoms): 62 s to 2.4 min each on 4 vCPUs, summing to 20 min.", "r²SCAN single point, 34 runs (119 atoms, 2 k-points, spin-polarised, charged cell): 25 to 71 s each on 16 vCPUs, summing to 25 min.", "Together these used 10 vCPU-hours."]}}